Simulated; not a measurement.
{"formula": "C22H32N2O5", "space_group": "P1", "property": "Bader charges", "method": {"name": "r²SCAN+rVV10, with Bader's analysis of the density", "program": "our DFT code", "known_error": "In our tests on over 100 crystals, our DFT code's and VASP's mean charges of an element differed by 0.01 e in the median, and by about 0.3 e at most, in perchlorates, where our DFT code's match a calculation with all the electrons."}, "notes": ["Sites are numbered by element in the order of the structure's list, and are given only where an element's atoms differ by 0.05 e or more.", "A Bader charge is not an oxidation state: in a salt it's usually smaller, and in an alloy it also counts how the atoms share the space.", "Our own script averages the atoms' charges, and gives any maximum of the density on a bond between two like atoms of a non-metal or metalloid to those atoms.", "The remaining notes are on the crystal's structure and ground state.", "In a crystal of molecules, the gap in r²SCAN+rVV10 was typically 35 to 45% narrower than by G₀W₀ in our tests."], "structure": {"cell": {"a": 4.985, "b": 10.019, "c": 10.757, "alpha": 92.17, "beta": 95.56, "gamma": 102.3}, "sites": [["C", "1a", 0, 0, 0], ["C", "1a", 0.0126, 0.4412, 0.2967], ["C", "1a", 0.04, 0.5845, 0.9263], ["C", "1a", 0.0541, 0.5915, 0.7853], ["C", "1a", 0.0815, 0.7386, 0.7434], ["C", "1a", 0.0798, 0.8218, 0.3619], ["C", "1a", 0.135, 0.6915, 0.364], ["C", "1a", 0.163, 0.3661, 0.9645], ["C", "1a", 0.2146, 0.131, 0.9906], ["C", "1a", 0.3598, 0.1205, 0.8737], ["C", "1a", 0.4078, 0.1632, 0.1115], ["C", "1a", 0.6106, 0.1909, 0.4926], ["C", "1a", 0.6772, 0.0659, 0.5542], ["C", "1a", 0.6809, 0.6081, 0.6221], ["C", "1a", 0.691, 0.7381, 0.2078], ["C", "1a", 0.7452, 0.6079, 0.21], ["C", "1a", 0.7872, 0.5076, 0.7105], ["C", "1a", 0.7879, 0.7465, 0.6938], ["C", "1a", 0.8193, 0.2451, 0.4014], ["C", "1a", 0.8278, 0.3835, 0.6369], ["C", "1a", 0.8574, 0.8453, 0.2841], ["C", "1a", 0.9674, 0.5835, 0.2886], ["H", "1a", 0.1021, 0.9158, 0.0196], ["H", "1a", 0.1744, 0.8154, 0.8189], ["H", "1a", 0.2143, 0.4388, 0.3453], ["H", "1a", 0.2092, 0.9054, 0.4213], ["H", "1a", 0.2097, 0.1081, 0.7907], ["H", "1a", 0.2372, 0.6378, 0.9766], ["H", "1a", 0.213, 0.7551, 0.6671], ["H", "1a", 0.2287, 0.549, 0.7626], ["H", "1a", 0.3094, 0.6732, 0.4242], ["H", "1a", 0.2902, 0.1796, 0.1892], ["H", "1a", 0.4497, 0.0303, 0.8766], ["H", "1a", 0.4084, 0.1636, 0.437], ["H", "1a", 0.4084, 0.3214, 0.5942], ["H", "1a", 0.5028, 0.0765, 0.1308], ["H", "1a", 0.5242, 0.209, 0.8651], ["H", "1a", 0.4569, 0.5794, 0.6005], ["H", "1a", 0.5724, 0.2529, 0.1059], ["H", "1a", 0.5182, 0.0257, 0.6143], ["H", "1a", 0.5166, 0.7562, 0.1474], ["H", "1a", 0.6149, 0.5246, 0.1502], ["H", "1a", 0.6297, 0.473, 0.7734], ["H", "1a", 0.687, -0.0137, 0.4839], ["H", "1a", 0.6651, 0.7553, 0.7717], ["H", "1a", 0.7735, 0.6076, 0.5339], ["H", "1a", 0.7732, 0.4002, 0.9647], ["H", "1a", 0.7801, 0.8329, 0.6358], ["H", "1a", 0.8171, 0.9474, 0.2835], ["H", "1a", 0.8763, 0.0939, 0.6111], ["H", "1a", 0.8645, 0.9738, 0.9126], ["H", "1a", 0.8764, 0.0119, 0.0761], ["H", "1a", 0.879, 0.6337, 0.956], ["H", "1a", 0.9897, 0.3869, 0.2051], ["O", "1a", 0.0449, 0.2345, 0.9779], ["O", "1a", 0.0578, 0.3625, 0.6197], ["O", "1a", 0.4095, 0.4112, 0.9563], ["O", "1a", 0.8, 0.3701, 0.3693], ["O", "1a", 0.9741, 0.181, 0.3593], ["N", "1a", 0.5948, 0.2993, 0.5832], ["N", "1a", 0.9758, 0.4448, 0.9637]], "relaxed_in": "r²SCAN+rVV10", "starting_structure": "a measured one from the Crystallography Open Database"}, "values": {"mean_charges_e": {"C": 0.31, "H": 0.06, "O": -1.22, "N": -1.3}, "charges_of_unlike_sites_e": {"C1": 0.0, "C2": 0.43, "C3": 0.39, "C4": 0.03, "C5": 0.01, "C6": -0.04, "C7": -0.04, "C8": 2.15, "C9": 0.46, "C10": -0.01, "C11": -0.02, "C12": 0.39, "C13": -0.01, "C14": 0.0, "C15": -0.04, "C16": -0.05, "C17": 0.0, "C18": 0.02, "C19": 1.67, "C20": 1.5, "C21": -0.05, "C22": 0.0, "H1": 0.01, "H2": -0.01, "H3": 0.06, "H4": 0.04, "H5": 0.01, "H6": 0.02, "H7": 0.0, "H8": 0.04, "H9": 0.05, "H10": 0.05, "H11": 0.01, "H12": 0.1, "H13": 0.5, "H14": 0.01, "H15": 0.05, "H16": 0.02, "H17": 0.03, "H18": 0.01, "H19": 0.04, "H20": 0.08, "H21": 0.05, "H22": 0.03, "H23": -0.01, "H24": 0.02, "H25": 0.5, "H26": 0.01, "H27": 0.07, "H28": 0.03, "H29": 0.01, "H30": 0.02, "H31": 0.03, "H32": 0.06, "O1": -1.15, "O2": -1.26, "O3": -1.29, "O4": -1.14, "O5": -1.25}, "mean_basin_volumes_Å3": {"C": 8.7, "H": 6.7, "O": 15.8, "N": 13.3}}, "ground_state": {"method": "r²SCAN+rVV10", "program": "our DFT code", "energy_above_hull_meV_per_atom": 123, "magnetic_order": "none"}, "notes_on_the_results": {"notes": ["The basins leave out 2% of the cell, where the density is under 0.001 electrons per bohr³."]}, "run_times": {"this_property": ["Our DFT code, r²SCAN+rVV10 single point with Bader charges (61 atoms, 84 k-points): 97 s on 16 vCPUs (Intel Xeon)."]}}